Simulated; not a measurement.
{"formula": "C11H13Cl2N3OPt", "space_group": "P-1", "property": "refractive index and optical absorption", "method": {"name": "r²SCAN+rVV10 by independent particles, moved to HSE06's gap, without excitons, local fields, phonons or spin–orbit coupling", "program": "dft", "known_error": "In our tests on three crystals of molecules or rare-gas atoms the refractive index was 6 to 9% too high, partly because their relaxed cells are denser than the measured ones."}, "notes": ["If p, d or f levels of Pt form a band edge, spin–orbit coupling mixes them, which can brighten a weak or forbidden transition, though not one that parity forbids, and can shrink the spread between polarisations.", "If this gap lies between the filled and the empty d levels of Pt, excitations within that shell can absorb light far below it.", "The onsets rest on HSE06's gap, which is too narrow in such crystals, and leave out excitons, which lower a real edge and so take back much of that error, or reverse it. In our two tests, that gap lay 0.3 and 0.4 eV above the measured edge of absorption.", "Coordinates of k are in the reciprocal axes of the conventional cell.", "The remaining notes are on the crystal's structure and ground state.", "In a crystal of molecules, the gap in r²SCAN+rVV10 was typically 35 to 45% narrower than by G₀W₀ in our tests.", "With spin–orbit coupling a gap in r²SCAN+rVV10 is usually too narrow, so it needn't be nearer the real one than the gap without."], "caution": "Some of these results are doubtful; see the notes after them.", "structure": {"cell": {"a": 8.929, "b": 8.668, "c": 9.643, "alpha": 102.08, "beta": 99.94, "gamma": 110.4}, "sites": [["N", "2i", 0.0478, 0.184, 0.1202], ["N", "2i", 0.051, 0.2469, 0.0057], ["N", "2i", 0.0861, 0.3606, 0.7849], ["H", "2i", -0.0159, 0.4429, 0.6231], ["H", "2i", 0.0494, 0.839, 0.8325], ["H", "2i", 0.1331, 0.0668, 0.4815], ["H", "2i", 0.2056, 0.1073, 0.2525], ["H", "2i", 0.2332, 0.5183, 0.5247], ["H", "2i", 0.2187, 0.9242, 0.4], ["H", "2i", 0.3538, 0.1286, 0.5183], ["H", "2i", 0.3693, 0.8447, 0.7585], ["H", "2i", 0.4056, 0.2044, 0.0715], ["H", "2i", 0.414, 0.8477, 0.5835], ["H", "2i", 0.4676, 0.3552, 0.8606], ["H", "2i", 0.4825, 0.4791, 0.6513], ["H", "2i", 0.4914, 0.0401, 0.7281], ["Pt", "2i", 0.1053, 0.6948, 0.1216], ["C", "2i", 0.0937, 0.4251, 0.6705], ["C", "2i", 0.1884, 0.1605, 0.1625], ["C", "2i", 0.1958, 0.2653, 0.9734], ["C", "2i", 0.2193, 0.3346, 0.8517], ["C", "2i", 0.2337, 0.0236, 0.4994], ["C", "2i", 0.235, 0.9468, 0.6246], ["C", "2i", 0.233, 0.4675, 0.6182], ["C", "2i", 0.2869, 0.2102, 0.0707], ["C", "2i", 0.3631, 0.3765, 0.8052], ["C", "2i", 0.3702, 0.4448, 0.6876], ["C", "2i", 0.3859, 0.9157, 0.6779], ["O", "2i", 0.117, 0.9107, 0.6782], ["Cl", "2i", 0.275, 0.6289, 0.2871], ["Cl", "2i", 0.3059, 0.7709, -0.001]], "relaxed_in": "r²SCAN+rVV10", "starting_structure": "a measured one from the Crystallography Open Database"}, "values": {"refractive_index_at_long_wavelengths": 1.84, "electronic_permittivity": 3.39, "refractive_index_at_589_nm": 1.91, "refractive_index_at_589_nm_by_polarisation": {"at 41° from b": 1.61, "at 42° from a": 1.99, "at 38° from c": 2.09}, "birefringence_at_long_wavelengths": 0.416, "birefringence_at_589_nm": 0.479, "abbe_number": 16, "onset_of_direct_absorption_at_1_per_μm_eV": 3.42, "onset_above_band_gap_eV": 0.02, "onset_of_direct_absorption_at_10_per_μm_eV": 3.77, "direct_absorption_at_589_nm_per_μm": 0, "efficiency_of_an_ideal_solar_cell_0.5_μm_thick_by_direct_absorption_percent": 1.5}, "ground_state": {"method": "r²SCAN+rVV10", "program": "dft", "energy_above_hull_meV_per_atom": 233, "magnetic_order": "none"}, "notes_on_the_results": {"notes": ["Every transition is moved up by 0.91 eV, which makes the least direct gap 3.42 eV, as in HSE06. The band gap in HSE06 is 3.40 eV, and without phonons nothing is absorbed between the two.", "The transition across r²SCAN+rVV10's least direct gap, at the zone-boundary point k = (0, 0.5, −0.5), is weak: its Kane energy 2|p|²/m is 0.09 eV, as a mean over polarisations. The first transition at that point whose mean Kane energy is 1 eV or more lies 1.04 eV higher.", "Some polarisation reaches 1 per μm at 3.42 eV, and at 3.71 eV all of them do, a spread of 0.29 eV. The first polarisation lies at 58° from a and the last at 17° from c, 66° apart.", "Up to 10 eV, the mean ε₂, smoothed by 0.1 eV, has 5 peaks, of which the lowest in energy and the most prominent are 2.0 at 4.0 eV, 3.6 at 4.7 eV, 2.0 at 5.5 eV and 4.7 at 7.1 eV.", "Spin–orbit coupling, which is left out, narrows the least direct gap by 0.26 eV, and may move the onsets by as much.", "The remaining notes are on the crystal's structure and ground state.", "Its volume ends 6% smaller than in the measured structure from which it began. The calculation leaves out thermal and zero-point expansion."]}, "run_times": {"this_property": ["HSE06 single point with band energies (62 atoms, 18 k-points, bands at 6 k-points): 58 s on 32 vCPUs (Intel Xeon).", "r²SCAN+rVV10 single point with independent-particle optics (62 atoms, 36 k-points, 276 bands, k·p interpolation between the k-points): 91 s on 16 vCPUs (Intel Xeon).", "r²SCAN+rVV10 single point with independent-particle optics (62 atoms, 36 k-points, 1 k-point for the optics, 99 empty bands): 45 s on 16 vCPUs (Intel Xeon).", "Together these used 67 vCPU-minutes."]}}